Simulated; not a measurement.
{"defect": "a dangling bond on N, backed by two Si", "passivant": "S in place of the N", "place": "4.1 Å into the amorphous Si₃N₄ from interface 2, Si(001) under Si₃N₄", "stack": "Si₃N₄ on Si(001)", "series": ["one dangling bond's passivants (at H138, a dangling bond on N, backed by two Si) in a stack of Si₃N₄ on Si(001), by the passivant", "S in place of the N on the dangling bonds in a stack of Si₃N₄ on Si(001)"], "model": "The clean cell has 253 atoms and is 11.5 × 11.5 Å in the plane. It repeats 19 Å of Si and 10 Å of amorphous Si₃N₄, with no vacuum. In the plane the Si has r²SCAN's lattice constant (a = 5.444 Å). The film is one small network of about 2.9 g/cm³, which stands in for the glass. 12% of its atoms are H, which its band edges and permittivity leave out. The channel's atoms with one, two and three bonds to N number 1, 6 and 2 at interface 1, and 2, 5 and 3 at interface 2. The cell has one twofold N atom and one fourfold N atom. The cell is one of 48 networks that were annealed by switching bonds under a model of springs, with 18 H atoms on chosen sorts of site. The learned potential PET-MAD relaxed the lowest, and r²SCAN chose among eight for a low energy, a clean gap, a small field in the channel and a usual density. The cell was aged until 47 anneals and pushes with PET-MAD proposed nothing that r²SCAN put 0.01 eV lower. r²SCAN then relaxed its atoms and its period. A real interface has many local structures, and this is only one.", "method": "Plane-wave PAW DFT in our DFT code, with waves that fade out about a cutoff of 510 eV and end at 561, the one k-point (¼, ¼, ¼) and 0.01 eV of Gaussian smearing. The meta-GGA r²SCAN and the screened hybrid HSE06 each relaxed all the atoms, at a fixed lattice. The learned potential PET-MAD, which knows no charge, relaxed 11 starts of the bare defect and 30 with the passivant, and proposed their forms. Rough neutral single points, and then the relaxed states' orbitals, suggested which charges could be stable with the Fermi level between about -1.5 and 2.7 eV on HSE06's scale below. No charge past ±4 was tried, nor past ±2 in a cell that differs from the clean one only by an O atom or an added H. r²SCAN relaxed the likeliest forms, and any that were built by rule, with the charge +1, 0 or −1 when bare and 0 with the passivant. HSE06 relaxed the lowest of them, and further starts. Each charge's lowest state was then solved again with a free spin and a search for lower electronic states. A charge counts only if it stays at the defect, and its periodic images are removed by this study's own solution of Komsa and Pasquarello's model for layered dielectrics. The single points are only of the charges that HSE06 holds. So small a cell can't show a shallow level. A layer's band edges are calculated apart, in the same functional on a k-mesh, and lined up by the potential at its inner atoms. They are the bulk material's, and lack a thin layer's confinement, though a monolayer's are those of the lone sheet. A crystal's have r²SCAN's shift from spin–orbit coupling, which nothing else has, and a glass's lie in the tails of its bands. No energy has vibrations or temperature.", "known_errors": "Against 10 measured activation energies of H₂'s reaction with dangling bonds and of the H's loss, with zero-point terms, HSE06 was 0.35 eV off on average (16% of their size). That missed our marks, but beat predicting no change between like cases. The others' mean misses were: HISS 0.36 eV (17%), r²SCAN 0.39 eV (18%). At the Si and Ge of a channel, its barriers counted from H₂ in the gas were on average 0.33 eV too low (21%), and its energies to free an H atom 0.48 eV too high (18%). Some of the measured barriers count from H₂ dissolved in the oxide, which could move that first error by 0.1 eV (6%) either way. Those are all in Si, SiGe, SiC or SiO₂, and no other material's, passivant's or step's energy was checked. r²SCAN's anharmonic X–H stretches were on average 2.6% from 12 measured ones, some of them on free surfaces. That failed our check, as it did no better between like cases than predicting no change. Against 10 measured levels of dangling bonds at Si and SiC under SiO₂, HSE06 was 0.58 eV off on average (28% of the gap). That failed our check, as it did no better between like cases than predicting no change. On Si its +1/0 levels were on average 0.31 eV too low (28%), and its 0/−1 levels 0.13 eV too high (12%). On SiC those of a C adatom over a second-layer C, which may not be the measured centre, were 2.01 eV too high (62%). Against 46 measured levels of main-group defects in bulk crystals, placed in the middle of such stacks' channels, HSE06 gave a value for 43, and was 0.13 eV off on average (7% of the gap). That missed our marks, but beat predicting no change between like cases. Against 24 measured levels of transition metals placed likewise, HSE06 was 0.18 eV off on average (13% of the gap). That passed our check. Against 9 measured levels in insulators, which are less surely assigned, HSE06 gave a value for 7, and was 0.54 eV off on average (8% of the insulator's calculated gap), mostly too low. That missed our marks, but beat predicting no change between like cases. Against 36 measured valence offsets at insulators, HSE06 was 0.73 eV off on average (36% of their size), mostly too low. That missed our marks, but beat predicting no change between like cases. HSE06's isotropic hyperfine couplings were a median of 22% from 9 measured ones. That missed our marks, but beat predicting no change between like cases. This stack's HSE06 barrier for holes from Si into amorphous Si₃N₄, as a mean over its interfaces, is 0.43 eV (23%) under the median of 5 laboratories' measurements. This stack's HSE06 barrier for electrons from the valence edge of Si into amorphous Si₃N₄, as a mean over its interfaces, is 0.20 eV (6%) under one laboratory's measurement. At the nitride's K centre (a dangling bond on Si with three N behind it), HSE06 had the neutral's spin on that Si, as measured, at 6 of 6 sites, and the measured negative U at 2 of 6 sites (with no value at 1). The mean of its two levels was 1.22 eV too low (27% of the gap). This is no independent check. A 4×4 k-mesh moved r²SCAN's formation energies of seven defects by up to 0.03 eV (about 1%) in a stack on Si that is 12 Å wide, and a Si vacancy's by 0.18 eV (about 5%) in one of 11 Å. The search for forms had one round unless the method says two, and it can miss a lower one, above all in a glass. After one round, a harder search put some charge over 0.1 eV lower in r²SCAN in 18 of 70 random defects, by 0.55 eV on average (19% of those formation energies) and up to 1.3. After two, a third round did so in 8 of 50 others, by 0.47 eV on average (23% of those formation energies) and up to 1.0. A state with fewer than two unpaired electrons had our DFT code's light search for lower electronic states, and its standard one lowered none of 180 such states. In 139 defects, VASP's r²SCAN levels on the same structures differed by 0.02 eV on average (0.8% of the first layer's HSE06 gap). In 73 cases drawn at random, a wider search from another seed found a passivated form over 0.1 eV lower in r²SCAN for 21, by up to 3.44 eV (74% of its binding energy). In 69 cases, VASP's r²SCAN binding energy on the same structures differed by 0.03 eV on average (0.5%).", "notes": ["Bare: The defect may have further levels in its own layer's wider gap, since a charge whose orbital lies in the bands of Si can't be kept on it here.", "Bare: A level within about 1 eV of an edge of amorphous Si₃N₄ may be that of a carrier which the glass traps by itself, beside the defect.", "Bare: At a level outside the gap of Si, one of the two charges would in time give its carrier to those bands. It stays at the defect here, since this thin cell's gap is wider or its own atoms hold it.", "With the passivant: No other charge was run, as no form had an orbital at the defect that could take one in that range. This cell can't show a shallow level.", "With the passivant: The defect may have further levels in its own layer's wider gap, since a charge whose orbital lies in the bands of Si can't be kept on it here."], "conventions": "Edges, levels and orbitals count from each functional's own valence edge of Si, where that layer comes nearest to the bare defect. A built-in field makes that edge vary with depth, which moves any energy that changes the charge. A binding energy is what it takes to remove the passivant, and a reaction energy is negative where passivation gives energy off. A solid element has its r²SCAN structure, a dense k-mesh, and no spin unless it's Cr, Mn, Fe, Co or Ni. An energy at an edge or at mid-gap has the Fermi level there in Si, and each defect in its lowest held charge. Atoms keep their numbers in the clean stack, added ones follow those, and z runs across the layers. Each near atom is at its periodic image nearest the defect, so a bond may cross the cell's edge. An IAO charge is an atom's charge in our DFT code's intrinsic atomic orbitals.", "band_edges_eV": {"HSE06": {"Si": {"valence": 0.0, "conduction": 1.13}, "amorphous Si₃N₄": {"valence": -1.52, "conduction": 2.92}}, "HISS": {"Si": {"valence": 0.0, "conduction": 1.41}, "amorphous Si₃N₄": {"valence": -1.81, "conduction": 3.46}}, "TASK": {"Si": {"valence": 0.0, "conduction": 1.0}, "amorphous Si₃N₄": {"valence": -1.43, "conduction": 3.08}}, "r²SCAN": {"Si": {"valence": 0.0, "conduction": 0.76}, "amorphous Si₃N₄": {"valence": -1.18, "conduction": 2.38}}, "G₀W₀ from HSE06, in the bulk crystal, on HSE06's scale, with no like correction to the defect's levels": {"known_error": "G₀W₀'s edges aren't shown to be better than the hybrids'. It has no vertex terms or vibrations, its gap of Si is 1.41 eV, or 26% over the 1.12 measured at room temperature, and a start from r²SCAN made seven crystals' gaps 6 to 15% narrower.", "Si": {"valence": -0.55, "conduction": 0.86}}}, "reaction_energy_at_mid-gap_eV": {"exchanging atoms with orthorhombic S₈ and N₂ molecules": {"HSE06": 0.31, "HISS": 0.36, "r²SCAN": 0.44}}, "effect on the gap of Si": {"bare, it has the charge −1 across the gap, as a fixed charge or an ionised acceptor; with the passivant, it is neutral across the gap": ["HSE06", "HISS", "r²SCAN"]}, "lowest_held_charges_as_the_Fermi_level_rises_through_that_gap": {"bare": {"HSE06": ["−1"], "HISS": ["−1"], "TASK": ["−1"], "r²SCAN": ["−1"]}, "passivated": {"HSE06": ["0"], "HISS": ["0"], "r²SCAN": ["0"]}}, "charge_transition_levels_eV": {"bare": {"+1/0": {"HSE06": -0.65, "HISS": -0.64, "TASK": -1.48}, "0/−1": {"HSE06": -0.28, "HISS": -0.12, "TASK": -0.64}}, "passivated": "No deep level was found."}, "agreement_of_the_functionals": {"all_give_the_reaction_with_the_elements_one_sign": true, "all_give_one_effect_on_the_gap": true}, "bare_at_mid-gap_in_HSE06": [{"charge": "−1", "net_spin_moment_mu_B": 0, "atoms": [{"atom": "N137", "bonds_angstrom": {"Si156": 1.612, "Si180": 1.63}, "bond_angles_degrees": [117.2], "iao_charge": -1.17, "iao_charge_in_the_clean_stack": -1.03}], "largest_move_of_a_host_atom_angstrom": {"within 5 Å": 0.12, "beyond": 0.12}, "localised_orbitals": [{"eV": -1.32, "spin": "both", "filling": 1.0, "share_on_the_near_atoms": 0.51, "largest_shares": {"N137": 0.26}}, {"eV": -0.76, "spin": "both", "filling": 1.0, "share_on_the_near_atoms": 0.51, "largest_shares": {"N137": 0.31, "N210": 0.06}}], "included_correction_for_periodic_images_eV": 0.11}], "passivated_in_HSE06": [{"charge": "0", "net_spin_moment_mu_B": 0, "atoms": [{"atom": "S254", "bonds_angstrom": {"Si156": 2.054, "Si180": 2.122}, "bond_angles_degrees": [105.2], "iao_charge": -0.34}, {"atom": "Si156", "bonds_angstrom": {"N204": 1.693, "N129": 1.714, "N218": 1.784, "S254": 2.054}, "bond_angles_degrees": [101.2, 105.1, 107.1, 108.0, 115.8, 118.8], "iao_charge": 1.3, "iao_charge_in_the_clean_stack": 1.53}, {"atom": "N207", "bonds_angstrom": {"Si165": 1.633, "Si187": 1.634}, "bond_angles_degrees": [131.4], "iao_charge": -1.16, "iao_charge_in_the_clean_stack": -1.12}, {"atom": "Si182", "bonds_angstrom": {"N204": 1.653, "N231": 1.705, "N228": 1.72, "N141": 1.831}, "bond_angles_degrees": [101.1, 101.6, 104.4, 114.3, 114.7, 119.7], "iao_charge": 1.48, "iao_charge_in_the_clean_stack": 1.48}, {"atom": "N218", "bonds_angstrom": {"Si121": 1.67, "Si181": 1.746, "Si156": 1.784}, "bond_angles_degrees": [107.0, 111.5, 140.0], "iao_charge": -1.1, "iao_charge_in_the_clean_stack": -1.12}], "new_bonds_angstrom": {"N141–Si182": 1.83, "Si156–N218": 1.78, "Si156–S254": 2.05, "Si180–S254": 2.12}, "broken_bonds_angstrom": {"Si156–N207": 3.38, "Si182–N218": 2.85}, "largest_move_of_a_host_atom_angstrom": {"within 5 Å": 1.38, "beyond": 0.38}, "included_correction_for_periodic_images_eV": -0.03, "near_atoms_angstrom": {"S254": [0.0, 0.0, 0.0], "Si156": [0.32, 1.33, -1.53], "Si180": [1.94, -0.57, 0.65], "N210": [-0.42, -1.79, 1.84], "N129": [-1.08, 2.33, -1.4], "N240": [-0.06, -2.83, -0.93], "N204": [1.61, 2.33, -1.1], "N249": [1.95, -0.45, 2.38], "N197": [2.22, -2.25, 0.25], "Si172": [-0.42, -3.07, 0.72], "N207": [0.78, 2.72, 1.52], "N216": [-3.08, 0.69, -0.74], "N218": [0.71, 0.62, -3.11], "Si168": [-1.18, -2.28, -2.06], "N226": [-1.54, -0.7, -2.85], "N232": [3.31, 0.2, -0.2], "Si173": [0.57, -1.24, 3.07], "Si165": [1.71, 3.31, 0.31], "Si187": [-0.63, 3.25, 2.15], "Si181": [1.49, -0.8, -3.79], "Si182": [2.35, 2.85, -2.48], "N231": [3.31, 1.53, -2.97], "Si121": [0.6, 1.74, -4.34], "N228": [1.0, 3.17, -3.49], "N141": [3.1, 4.52, -2.35]}}], "higher_forms_with_the_passivant": {"charge 0": {"HSE06": [{"eV_higher": 0.03, "net_spin_moment_mu_B": 0, "new_bonds_angstrom": {"Si156–S254": 2.01, "Si180–S254": 2.12}}], "r²SCAN": [{"eV_higher": 0.19, "net_spin_moment_mu_B": 0, "new_bonds_angstrom": {"Si156–S254": 2.01, "Si180–S254": 2.13}}]}}, "run_times": ["r²SCAN relaxation in our DFT code, 5 runs (252 to 253 atoms): 48 to 472 s each on 16 vCPUs (AMD EPYC, Intel Xeon 6975P-C).", "search of the defect's forms with the learned potential PET-MAD, 3 runs (252 atoms): 155 to 317 s each on 16 vCPUs (AMD EPYC).", "r²SCAN single point with a search for lower states in our DFT code, 3 runs (252 to 253 atoms): 81 to 269 s each on 16 vCPUs (AMD EPYC, AMD EPYC 9755, Intel Xeon 6975P-C).", "r²SCAN rough single points on the proposed forms in our DFT code, 4 runs (252 atoms): 59 to 115 s each on 16 vCPUs (AMD EPYC, Intel Xeon).", "HSE06 relaxation in our DFT code, 4 runs (252 to 253 atoms): 268 to 875 s each on 16 vCPUs (AMD EPYC, AMD EPYC 9R45).", "HSE06 single point with a search for lower states in our DFT code, 4 runs (252 to 253 atoms): 389 to 1,419 s each on 32 vCPUs (AMD EPYC, AMD EPYC 9755, Intel Xeon).", "HISS single point with a search for lower states in our DFT code, 4 runs (252 to 253 atoms): 376 to 1,567 s each on 32 vCPUs (AMD EPYC, AMD EPYC 9755).", "TASK single point with a search for lower states in our DFT code, 4 runs (252 to 253 atoms): 80 to 327 s each on 16 vCPUs (AMD EPYC, Intel Xeon, Intel Xeon 6975P-C).", "r²SCAN relaxation in our DFT code, 6 runs (252 to 253 atoms): 11 to 18 s each on one H100.", "r²SCAN single point with a search for lower states in our DFT code, 2 runs (252 atoms): 10 to 13 s each on one H100.", "HSE06 relaxation in our DFT code, 2 runs (252 atoms): 16 to 17 s each on one H100.", "HSE06 single point with a search for lower states in our DFT code (252 atoms): 42 s on one H100.", "HISS single point with a search for lower states in our DFT code (252 atoms): 50 s on one H100."]}